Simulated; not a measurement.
{"formula": "La2GeSi", "space_group": "Cmc2_1", "property": "plasma frequency and Fermi velocity", "method": {"name": "r²SCAN", "program": "The DFT code and BoltzTraP2 26.3.1", "known_error": "In our tests on 28 metals, its plasma frequencies missed the measured ones by 13% in the median and were mostly too high, most of all in the magnets Fe and FeSn, at 1.7 and 2.6 times the measured."}, "notes": ["BoltzTraP2 interpolated the bands from 171 irreducible k-points. The sums over the Fermi surface are at 300 K, without spin–orbit coupling. The plasma frequency is Drude's, unscreened. All electrons are taken to have one mean free path λ, which isn't calculated. Correlations that make electrons heavier are left out."], "values": {"plasma_frequency_eV": 2.93, "rms_fermi_velocity_1e5_m_per_s": 3.62, "resistivity_times_mean_free_path_1e-16_ohm_m2": 21.7, "lowest_plasma_frequency_eV": 2.5, "highest_plasma_frequency_eV": 3.32, "resistivity_times_mean_free_path_along_best_axis_1e-16_ohm_m2": 17.8, "resistivity_times_mean_free_path_along_worst_axis_1e-16_ohm_m2": 26.5}, "structure": {"cell": {"a": 4.599, "b": 13.666, "c": 6.71}, "sites": [["La", "4a", 0, 0.049, 0], ["La", "4a", 0, 0.2258, 0.4974], ["Ge", "4a", 0, 0.4048, 0.188], ["Si", "4a", 0, 0.4038, 0.8087]], "relaxed_in": "r²SCAN", "starting_structure": "a calculated one from the Open Quantum Materials Database"}, "ground_state": {"method": "r²SCAN", "program": "dft", "energy_above_hull_meV_per_atom": 19, "magnetic_order": "none"}, "notes_on_the_results": {"notes": ["The plasma frequency is 3.32 eV along b, 2.90 along c and 2.50 along a, with a root mean square of 2.93. On their own k-mesh, these sums have 0.66 states per eV and atom at the Fermi level.", "The resistivity times λ is 17.8 × 10⁻¹⁶ Ω m² along b, 22.5 along c and 26.5 along a, with a harmonic mean of 21.7."]}, "run_times": {"this_property": ["r²SCAN single point with band energies (8 atoms, 192 k-points, bands at 72 k-points): 60 s on 4 vCPUs (Intel Xeon).", "r²SCAN single point with band energies, 2 runs (8 atoms, 192 k-points): 8 s (bands at 171 k-points) and 16 s (bands at 320 k-points) on 16 vCPUs (AMD EPYC).", "BoltzTraP2, band interpolation and Boltzmann transport, 2 runs (8 atoms): 3 s (4 bands, 72 irreducible k-points) and 3 s (5 bands, 171 irreducible k-points) on 4 vCPUs (AMD EPYC).", "Together these used 11 vCPU-minutes."]}}